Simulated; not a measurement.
{"formula": "Fe3In2S2", "space_group": "R-3m", "property": "magnetic moments under pressure", "method": {"name": "r²SCAN, from cells of slightly less and more volume with the shape and atoms relaxed, at 0 K", "program": "dft", "known_error": "In our tests of r²SCAN on three strongly magnetic metals, the net moment's fall with pressure was within 12% of the measured one in two of them, but three times too small in YFe₂, and in 29 crystals whose d ln m/d ln V was 1 or more, another meta-GGA found no magnetic order in half, and typically differed by a factor of two in the rest."}, "notes": ["The remaining notes are on the crystal's structure and ground state.", "r²SCAN can give a metal moments that are too large, or that the real one lacks, and can choose the wrong order.", "r²SCAN puts the magnetic metals Cr, Fe and Co too low in energy beside many of their compounds, so this crystal's energy above the hull may be too high."], "structure": {"cell": {"a": 5.392, "c": 14.25}, "sites": [["Fe", "9d", 0.5, 0, 0.5], ["In", "3a", 0, 0, 0], ["In", "3b", 0, 0, 0.5], ["S", "6c", 0, 0, 0.2799]], "relaxed_in": "r²SCAN", "starting_structure": "a calculated one from the Alexandria database"}, "values": {"log_moment_slope_with_log_volume": null, "hydrostatic_bulk_modulus_GPa": null}, "ground_state": {"method": "r²SCAN", "program": "dft", "energy_above_hull_meV_per_atom": 145, "magnetic_order": "ferromagnetic"}, "notes_on_the_results": {"notes": ["Under pressure the stress doesn't follow the strain smoothly, as happens near a transition, so the numbers that follow may be far off, and don't count as results. With 2% less and more volume (steps of 0.02 in ln V), and the shape and atoms relaxed, in the same magnetic order, the pressure changes by +1.43 and −0.71 GPa, which is a bulk modulus of 53.4 GPa. Each 1% of volume changes a by 0.24% and c by 0.52%. The integral of the spin density's size, which is 1.23 μB per atom, changes by −1.37% when squeezed and by +2.99% when stretched. Those make no single slope, as where the spin state changes. The squeezed side alone gives a d ln m/d ln V of 0.69 and the stretched side 1.50, and neither counts as a result."]}, "run_times": {"this_property": ["r²SCAN relaxation in a fixed cell, 7 runs (7 atoms, 9×9×9 k-mesh, spin-polarised): from 14 s (2 steps) to 22 s (3 steps) on 16 vCPUs (Intel Xeon), summing to 2.2 min."]}}